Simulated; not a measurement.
{"formula": "Cu2Ga", "space_group": "Pnma", "property": "orbital make-up of the electronic states", "method": {"name": "r²SCAN, with Löwdin's projections of the states", "program": "our DFT code", "known_error": "In our tests on 61 crystals, our DFT code and VASP agreed within 0.05 eV on a centre and 1 point on a share nine times in ten, but another choice of orbitals often changes a share by 10 to 60% of itself, and typically moves a centre by 0.1 eV, or by 0.3 for an early metal's d and 0.7 for a metal's p."}, "notes": ["Our DFT code projects the states on free atoms' orbitals, made orthogonal by Löwdin's method, and our own script averages over energy, so counts and shares are approximate.", "A shell's centre is the mean energy of the middle 80% of its filled states, over all its element's atoms, and its marks are the means around their 10% and 90% points. Its count includes its share of the bonds, so a formally empty shell has one too.", "Energies are from the Fermi level, and states are counted down to −12 eV, or −17 for Ga 4s and Ga 4p. A shell may have gaps between its marks, so its centre is a mean and needn't be a level. Weight in a distant band can pull a mark far out, and the centre too.", "Densities of states are of both spins, and are converged to about 5%, except beside narrow peaks and in dips. Those at the Fermi level are averaged over about 0.1 eV, so beside a steep edge they take in its tail.", "The rest of the states lies in shells that aren't named, such as most elements' outer s, or in no orbital, as between the atoms. Most metals' empty p shells aren't projected on, so their neighbours' counts and shares take in part of that weight."], "structure": {"cell": {"a": 5.202, "b": 3.679, "c": 7.816}, "sites": [["Cu", "4c", 0.1137, 0.25, 0.2437], ["Cu", "4c", 0.1314, 0.25, 0.5797], ["Ga", "4c", 0.143, 0.25, 0.9083]], "relaxed_in": "r²SCAN", "starting_structure": "a calculated one from the Alexandria database"}, "values": {"filled_shells": {"Cu 3d": {"electrons_per_atom": 9.7, "centre_eV": -3.6, "lower_mark_eV": -4.9, "upper_mark_eV": -2.5}, "Ga 4s": {"electrons_per_atom": 1.2, "centre_eV": -7.3, "lower_mark_eV": -10.6, "upper_mark_eV": -1.7}, "Ga 4p": {"electrons_per_atom": 2.7, "centre_eV": -4.29, "lower_mark_eV": -8.6, "upper_mark_eV": -0.7}}, "states_at_the_fermi_level_per_eV_per_atom": 0.24, "mean_states_per_eV_per_atom_in_ranges_from_the_fermi_level": {"−1.5 to 0 eV": 0.31, "−0.3 to 0 eV": 0.25, "0 to 0.3 eV": 0.24, "0 to 1.5 eV": 0.25}, "shares_at_the_fermi_level_percent": {"Ga 4p": 48, "Cu 3d": 23, "Ga 4s": 9, "the rest": 20}, "states_at_the_fermi_level_per_eV_per_atom_of_its_element": {"Cu 3d": 0.083, "Ga 4s": 0.068, "Ga 4p": 0.35}}, "ground_state": {"method": "r²SCAN", "program": "our DFT code", "energy_above_hull_meV_per_atom": 34, "magnetic_order": "none"}, "notes_on_the_results": {"notes": ["Within 1.5 eV of the Fermi level the density of states, per eV and atom and averaged over about 0.1 eV, is highest (0.38) at −1.25 eV. Within 1.5 eV of the Fermi level it is lowest (0.18) at +1.00 eV."]}, "run_times": {"this_property": ["Our DFT code, r²SCAN single point with density of states (12 atoms, 350 k-points, 2,106-point k-mesh for the density of states): 47 s on 16 vCPUs (Intel Xeon)."]}}